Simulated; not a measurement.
{"formula": "C8H7BF3K", "space_group": "Pca2_1", "property": "refractive index and optical absorption", "method": {"name": "r²SCAN+rVV10 by independent particles, moved to HSE06's gap, without excitons, local fields, phonons or spin–orbit coupling", "program": "dft", "known_error": "In our tests on 54 crystals with direct gaps over 1.2 eV, it missed the refractive index measured below the gap by 3% on average, while Abbe numbers were about a quarter too high, and absorption near the edge was often only half the measured."}, "notes": ["Local fields would lower the index and the absorption most for light polarised perpendicular to its layers. In our tests on four layered semiconductors, that index less the one within the layers was 0.2 to 0.6 too high, so a large birefringence may be half the real one, and a small one many times too small or of the wrong sign.", "The onsets rest on HSE06's gap, which is too narrow in such halides, and leave out excitons, which lower a real edge and so take back part of that error. In our tests on five, that gap lay from 1.5 eV under the measured edge of absorption to 0.3 above it.", "The remaining notes are on the crystal's structure and ground state.", "The gap in r²SCAN+rVV10 is typically 20 to 30% too narrow, by our tests."], "values": {"refractive_index_at_long_wavelengths": 1.66, "electronic_permittivity": 2.76, "refractive_index_at_589_nm": 1.71, "refractive_index_at_589_nm_by_polarisation": {"along a": 1.62, "along b": 1.91, "along c": 1.59}, "birefringence_at_long_wavelengths": 0.262, "birefringence_at_589_nm": 0.322, "abbe_number": 17, "onset_of_direct_absorption_at_1_per_μm_eV": 4.19, "onset_above_band_gap_eV": 0.07, "onset_of_direct_absorption_at_10_per_μm_eV": 4.26, "direct_absorption_at_589_nm_per_μm": 0, "efficiency_of_an_ideal_solar_cell_0.5_μm_thick_by_direct_absorption_percent": 0.0}, "structure": {"cell": {"a": 6.95, "b": 18.627, "c": 7.01}, "sites": [["K", "4a", 0.0643, 0.0756, -0.0245], ["B", "4a", 0.0318, 0.8967, -0.0155], ["C", "4a", 0.0025, 0.5557, 0.3133], ["C", "4a", 0.0167, 0.3052, 0.6608], ["C", "4a", 0.0334, 0.2345, 0.5715], ["C", "4a", 0.0766, 0.8241, 0.0951], ["C", "4a", 0.1206, 0.6775, 0.3003], ["C", "4a", 0.1298, 0.6086, 0.3754], ["C", "4a", 0.135, 0.4277, 0.6762], ["C", "4a", 0.1445, 0.3589, 0.6012], ["H", "4a", 0.01, 0.5019, 0.3722], ["H", "4a", 0.151, 0.2313, 0.4687], ["H", "4a", 0.1967, 0.8214, 0.1955], ["H", "4a", 0.221, 0.718, 0.3501], ["H", "4a", 0.236, 0.4682, 0.6285], ["H", "4a", 0.2367, 0.5964, 0.4835], ["H", "4a", 0.252, 0.3461, 0.4943], ["F", "4a", 0.061, 0.0507, 0.6054], ["F", "4a", 0.0986, 0.1143, 0.33], ["F", "4a", 0.1956, 0.9322, 0.9081]], "relaxed_in": "r²SCAN+rVV10", "starting_structure": "a measured one from the Crystallography Open Database"}, "ground_state": {"method": "r²SCAN+rVV10", "program": "dft", "energy_above_hull_meV_per_atom": 142, "magnetic_order": "none"}, "notes_on_the_results": {"notes": ["Every transition is moved up by 0.74 eV, which makes the least direct gap 4.12 eV, as in HSE06. That is also its band gap.", "The transition across r²SCAN+rVV10's least direct gap, at Γ, is forbidden or nearly so: its Kane energy 2|p|²/m is under 0.01 eV. The first transition at that point whose mean Kane energy is 1 eV or more lies 0.11 eV higher.", "Some polarisation reaches 1 per μm at 4.18 eV, and at 4.33 eV all of them do, a spread of 0.14 eV. By axis, it is first reached at 4.33 eV along a, 4.18 eV along b and 4.21 eV along c.", "Up to 11 eV, the mean ε₂, smoothed by 0.1 eV, has 5 peaks, of which the lowest in energy and the most prominent are 5.4 at 4.5 eV, 3.1 at 5.4 eV, 2.6 at 6.2 eV and 1.6 at 7.4 eV."]}, "run_times": {"this_property": ["HSE06 single point with band energies (80 atoms, 9 k-points, bands at 7 k-points): 49 s on 32 vCPUs (AMD EPYC).", "r²SCAN+rVV10 single point with independent-particle optics (80 atoms, 18 k-points, 352 bands, k·p interpolation between the k-points): 73 s on 16 vCPUs (AMD EPYC).", "r²SCAN+rVV10 single point with independent-particle optics (80 atoms, 18 k-points, 1 k-point for the optics, 116 empty bands): 56 s on 16 vCPUs (AMD EPYC).", "Together these used 61 vCPU-minutes."]}}